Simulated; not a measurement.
{"fragment": "HN(CH3)2", "formula": "C2H7N", "face": "NiAl(100)", "about": "Part of a network of reactions for the thermal atomic layer deposition of NiAl on itself. The slab was cut from the crystal at rev-vdW-DF2's lattice (a = 2.881 Å), and is 8.6 Å thick, with its lowest 57% of atoms held and Al outermost. In rev-vdW-DF2 its surface energy is 26% above that of the lowest face that was tried, (110), at chemical potentials midway between those of the film's equilibria with its two neighbouring solids. In rev-vdW-DF2's tests of this slab with Cl, CO and an adatom, a finer k-mesh than the energies' moved an energy of adsorption by up to 0.02 eV (1.4%), a wider cell (where the site was the same) by 0.007 eV (0.4%), and more held layers by 0.03 eV (1.9%), where the percentages are of those energies' mean size.", "method": "Plane-wave PAW DFT. rev-vdW-DF2 made the structures and vibrations, from starts that learned potentials proposed, and r²SCAN+rVV10, optB88-vdW and RPBE are single points on those structures. optB88-vdW is close kin to rev-vdW-DF2, so their agreement shows little, and RPBE has no dispersion, so it binds large fragments too weakly. A star marks what is adsorbed. Each fragment is alone in its cell on a clean face, where a film that grows is crowded and rough. Energies are electronic, with no zero-point energy unless they say so. The slab is Al48Ni36, with its lowest 48 atoms held, in a cell of 1.00 nm² by 25 Å, with a dipole correction. Its k-mesh is 2×2 shifted for structures and 3×3 shifted for energies, which are extrapolated from a Gaussian smearing of 0.2 eV. Each energy had a search for lower electronic states. rev-vdW-DF2's also tested for a magnet, and the other methods have spin only where it found one. Free molecules and solids were relaxed in rev-vdW-DF2 too, in cells and meshes of their own, and each method has one cutoff for them and the slab. Atoms count as bonded within 1.22 times the sum of their covalent radii plus 0.1 Å, and hollows of different stacking aren't told apart. Wavenumbers are with the slab held still, so by the reduced mass the stretch of a bond to one of its atoms is too low, by up to about half where that atom is much the lighter.", "search": "The learned potential PET-MAD relaxed 112 starts, which were made by docking it at random sites. It then tried 64 changes to the lowest. Another learned potential relaxed 144 more starts. DFT relaxed 3 of the proposed structures.", "known_errors": ["Against 9 binding energies of H, O and small molecules on Ru, Rh and Ir, derived from measurements, the mean absolute error was 0.33 eV (29% of the mean size) in rev-vdW-DF2, 0.49 (43%) in r²SCAN+rVV10, 0.33 (29%) in optB88-vdW and 0.29 (25%) in RPBE. In rev-vdW-DF2, all of them were too strong. RPBE's error is mostly that of NH₃ and two alkanes, which it binds too weakly or not at all. In rev-vdW-DF2, 7 differences between them of over 0.2 eV (0.61 on average) were 25% off, and 100% had the right sign. So rev-vdW-DF2 missed our pass mark (0.2 eV and 25%, with differences under 50% off and 85% right in sign). Trends between faces are barely tested. No measured case had a halogen, a precursor or a large ligand, or was on Mo or a compound.", "A random 75 early fragments were searched again, about three times as hard and from another seed. In rev-vdW-DF2 that found a state over 0.1 eV lower (3% of a mean formation energy) in 6 of them, by at most 0.8 eV. The larger ones among them had had about 50 to 65 starts on PET-MAD, where later ones have 112."], "adsorption_energy_eV": {"reaction": "HN(CH3)2(g) → HN(CH3)2*", "rev-vdW-DF2": -1.41, "r²SCAN+rVV10": -1.52, "optB88-vdW": -1.45, "RPBE": -0.72, "range": "0.80 eV, 63% of their mean size (0.11 eV without RPBE)", "signs": "agree"}, "formation_energy_eV": {"reaction": "2 CH4(g) + NH3(g) → HN(CH3)2* + 2 H2(g)", "rev-vdW-DF2": 0.48, "r²SCAN+rVV10": 0.59, "optB88-vdW": 0.43, "RPBE": 1.47, "range": "1.04 eV, 140% of their mean size (0.16 eV without RPBE)", "signs": "agree"}, "desorption": {"about": "Whole, by detailed balance with an ideal gas, assuming that every collision sticks with no barrier, on 15 sites a nm². It may react sooner. The adsorbate's atoms vibrate harmonically on a rigid slab, with imaginary modes and those under 50 cm⁻¹ raised to that, which understates the entropy of what is loosely bound.", "°C": [200, 300, 400], "rev-vdW-DF2_zero_point_change_on_adsorbing_eV": 0.07, "free_energy_of_adsorption_at_10_Pa_eV": {"rev-vdW-DF2": [-0.1, 0.15, 0.41], "r²SCAN+rVV10": [-0.21, 0.05, 0.3], "optB88-vdW": [-0.13, 0.12, 0.37], "RPBE": [0.59, 0.85, 1.1]}, "log10_rate_constant_per_s": {"rev-vdW-DF2": [3.0, 5.4, 7.1], "r²SCAN+rVV10": [1.9, 4.5, 6.3], "optB88-vdW": [2.6, 5.1, 6.8], "RPBE": [10.4, 11.5, 12.3], "range": [8.5, 7.0, 6.0], "range_without_RPBE": [1.1, 0.9, 0.8]}}, "in_rev-vdW-DF2": {"bonded": "N to 1 Al", "bonds_to_the_slab_Å": {"N5–Al(s)": [2.09]}, "own_bonds_Å": {"C1–N5": 1.49, "N5–C7": 1.49}, "bader_charge_e": -0.16, "bader_charges_e": {"C1": 0.28, "N5": -1.17, "C7": 0.28}, "work_function_eV": {"clean": 4.22, "with_it": 3.31}, "largest_move_of_a_slab_atom_Å": 0.13, "wavenumbers_cm-1": "52 78 96 190 220 227 247 377 443 870 990 1016 1027 1092 1193 1235 1371 1386 1411 1419 1434 1442 1446 2925 2928 3001 3002 3016 3019 3206", "poses_and_their_eV_above_it_on_the_structures_mesh": [["N to 1 Al", 0.0], ["N to 1 Al", 0.02]], "structure_Å": "C1 0.00 0.00 2.93; H2 0.29 0.10 3.99; H3 -1.07 -0.23 2.87; H4 0.57 -0.81 2.46; N5 0.26 1.27 2.21; H6 1.28 1.44 2.23; C7 -0.39 2.39 2.93; H8 -0.11 3.35 2.46; H9 -1.49 2.27 2.86; H10 -0.09 2.40 3.99; Al(s) 0.01 1.23 0.13"}, "run_times": ["a search for a fragment's poses with the learned potential PET-MAD (94 atoms): 747 s on 16 vCPUs (Intel Xeon).", "relaxations with a learned potential, and not DFT (94 atoms): 38 s on one shared H100.", "rev-vdW-DF2 relaxation of a slab, 4 runs (84 to 94 atoms): 53 to 138 s each on 16 vCPUs (AMD EPYC, Intel Xeon).", "rev-vdW-DF2 single point on a slab, with a search for lower electronic states, 3 runs (84 to 94 atoms): 25 to 516 s each on 16 vCPUs (AMD EPYC, Intel Xeon).", "r²SCAN+rVV10 single point on a slab, with a search for lower electronic states, 2 runs (84 to 94 atoms): 214 to 224 s each on 16 vCPUs (Intel Xeon).", "optB88-vdW single point on a slab, with a search for lower electronic states, 2 runs (84 to 94 atoms): 37 to 51 s each on 16 vCPUs (AMD EPYC).", "RPBE single point on a slab, with a search for lower electronic states, 2 runs (84 to 94 atoms): 46 to 58 s each on 16 vCPUs (Intel Xeon).", "rev-vdW-DF2 force constants of an adsorbate by finite differences in the DFT code, 2 runs (94 atoms): 481 to 497 s each on 16 vCPUs (Intel Xeon)."]}